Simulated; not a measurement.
{"formula": "K3Ta2AsSe11", "space_group": "Cc", "property": "spin–orbit splittings at the band edges", "method": {"name": "r²SCAN with spin–orbit coupling", "program": "dft", "known_error": "In our tests on 11 semiconductors with no atom heavier than tellurium, r²SCAN's split-off energies were typically 5% under the measured ones (in Carrier and Wei, arXiv:cond-mat/0403409), while its gaps are usually too narrow, and its spin splittings have had only one test against measurement (Sakano et al., arXiv:1205.3005)."}, "notes": ["The bands, and so the gap, were made self-consistent with spin–orbit coupling, with no atom moved.", "Coordinates of k are in the reciprocal axes of the conventional cell.", "The remaining notes are on the crystal's structure and ground state.", "The gap in r²SCAN+rVV10 is typically 20 to 30% too narrow, by our tests."], "structure": {"cell": {"a": 14.902, "b": 12.882, "c": 9.946, "beta": 100.61}, "sites": [["K", "4a", 0, 0.0674, 0], ["K", "4a", 0.1174, 0.417, 0.7547], ["K", "4a", 0.2431, 0.0751, 0.6626], ["Ta", "4a", 0.1988, 0.2286, 0.2728], ["Ta", "4a", 0.3832, 0.2921, 0.0878], ["As", "4a", 0.4604, 0.1495, 0.8173], ["Se", "4a", 0.0372, 0.1703, 0.6742], ["Se", "4a", 0.087, 0.3117, 0.0724], ["Se", "4a", 0.1174, 0.3497, 0.4268], ["Se", "4a", 0.1271, 0.076, 0.3299], ["Se", "4a", 0.2031, 0.2019, 0.0127], ["Se", "4a", 0.2986, 0.4656, 0.0264], ["Se", "4a", 0.3078, 0.4062, 0.2521], ["Se", "4a", 0.332, 0.248, 0.4838], ["Se", "4a", 0.3683, 0.1554, 0.2945], ["Se", "4a", 0.3915, 0.3159, 0.8284], ["Se", "4a", 0.395, 0.0922, 0.0123]], "relaxed_in": "r²SCAN+rVV10", "starting_structure": "a measured one from the Crystallography Open Database"}, "values": {"r²SCAN_gap_without_the_coupling_eV": 1.46, "r²SCAN_gap_with_the_coupling_eV": 1.42, "valence_top_at": "near k = (0.42, 0, 0.37)", "conduction_bottom_at": "near k = (0.83, 0, −0.58)", "valence_spin_splitting_meV": 31, "conduction_spin_splitting_meV": 4}, "ground_state": {"method": "r²SCAN+rVV10", "program": "dft", "energy_above_hull_meV_per_atom": 0, "magnetic_order": "none"}, "notes_on_the_results": {"notes": ["Without the coupling, neither edge is a threefold level that lies clear of the other bands, so no split-off energy is given.", "Spins at the valence edge: the band's two branches lie 31 meV apart. The edge lies 0.182 Å⁻¹ from the zone-boundary point k = (0, 0, 0.5), where time reversal makes them meet, and 71 meV higher than the band there. That is more than the splitting, so the edge has been moved by something else, and no linear coefficient describes it. Close to that point the band's branches part by 2αk, with α of 0.27 eV Å roughly along [1 0 −3], 0.15 along [3 0 2], and next to nothing at right angles to both, which doesn't count as the edge's.", "Spins at the conduction edge: the band's two branches lie 4.2 meV apart. The edge lies 0.097 Å⁻¹ from the zone-boundary point k = (1, 0, −0.5), where time reversal makes them meet, and 22 meV lower than the band there. That is more than the splitting, so the edge has been moved by something else, and no linear coefficient describes it."]}, "run_times": {"this_property": ["r²SCAN single point (34 atoms, 12 k-points): 39 s on 4 vCPUs (Intel Xeon).", "r²SCAN single point (34 atoms, 45 k-points): 57 s on 16 vCPUs (Intel Xeon).", "r²SCAN single point with band energies, 3 runs (34 atoms, 12 k-points): from 53 s (bands at 54 k-points) to 2.4 min (bands at 67 k-points) on 16 vCPUs, summing to 5.1 min.", "r²SCAN+SOC single point with band energies (34 atoms, 12 k-points, with a search for the band edges over many further k-points): 4.8 min on 16 vCPUs (AMD EPYC).", "Together these used 2.9 vCPU-hours."]}}